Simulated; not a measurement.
{"formula": "UCo4B", "space_group": "P6/mmm", "property": "relaxed structure and formation energy", "method": {"name": "r²SCAN", "program": "dft", "known_error": "On compounds of Pa to Cm in our tests, with or without rVV10, it missed over 50 measured formation enthalpies by 0.07 to 0.08 eV per atom and 147 volumes by 2.2% on average."}, "notes": ["A learned potential took the relaxation's first steps, and DFT finished it. No distortion of lower symmetry was looked for, except any that an order of spins or orbitals brings, so the crystal may be unstable against one.", "The values with spin–orbit coupling rest on a further run, with no atom moved and the spins started along c. All the others leave it out. With Pa to Cm we haven't tested the coupling's effect on the formation energy, which can differ much between functionals.", "The hull is built from a list of measured and predicted phases of these elements, in the same method. Most of those were relaxed by a learned potential and then loosely by DFT, which in a few left the potential's cell as it was.", "In our tests the cohesive energies of 22 transition metals missed by 0.4 eV per atom on average, and a compound carries its elements' errors in proportion.", "In our tests the cohesive energies of Th to Cm missed by up to 1 eV per atom.", "The states at the Fermi level are averaged over about 0.1 eV.", "A label such as U1 counts that element's sites, in the structure's order.", "Our list of phases has no other structure of this formula, so none was compared.", "r²SCAN puts the magnetic metals Cr, Fe and Co too low in energy beside many of their compounds, so one that has been made can seem unstable, most of all where that element is among its competing phases. In our tests, the formation energies of CoSb, Co₂P, Zr₂Co, HfCo₂, FeGe, FeSi and Cr₃Si lay about 0.1 to 0.2 eV per atom above measured ones, but those of Pt's alloys with Cr or Fe (CrPt₃, FePt, FePt₃ and Fe₃Pt) lay about as far below.", "A partly filled 5f shell has several states in r²SCAN, and a calculation can end in one that is up to 0.1 eV per atom above the lowest, with another gap and another ranking of the magnetic orders. In our tests, r²SCAN's volumes for metals with moments on uranium ran from 4% too small to 7% too large.", "The moments on uranium are the spins alone, without the orbital moment, which opposes the spin and is usually as large or larger. The real moments on uranium, and their order, may be quite different, and in many such metals they vanish.", "Uranium has no stable isotope, so this crystal is radioactive.", "DFT can miss strong correlation in the 5f bands of uranium, so the real states at the Fermi level may be quite different.", "r²SCAN can give a metal moments that are too large, or that the real one lacks, and can choose the wrong order."], "values": {"formation_energy_eV_per_atom": -0.201, "energy_above_hull_meV_per_atom": 12, "cohesive_energy_eV_per_atom": 5.29, "band_gap_eV": 0.0, "states_at_fermi_level_per_eV_per_atom": 1.02, "unenhanced_sommerfeld_coefficient_mJ_per_K2_per_mol_of_atoms": 2.4, "density_g_per_cm3": 11.22, "volume_Å3_per_atom": 11.95, "magnetic_order": "ferrimagnetic", "kind_of_order_is_decided_in_this_method": true, "net_moment_μB_per_formula_unit": 1.34, "formation_energy_with_spin_orbit_eV_per_atom": -0.223, "band_gap_with_spin_orbit_eV": 0.0, "states_at_fermi_level_with_spin_orbit_per_eV_per_atom": 1.04, "dimensions_of_bonding": 3, "is_polar": false, "nearest_neighbours_Å": {"Co–B": 2.02, "Co–Co": 2.44, "U–B": 2.84, "U–Co": 2.84}, "neighbours": {"U1": "18 Co (6 at 2.84 and 12 at 3.16 Å) and 2 U at 3.41 Å", "U2": "6 B at 2.84 Å, 12 Co at 2.85 Å and 2 U at 3.41 Å", "Co1": "9 Co (6 at 2.44 and 3 at 2.84 Å) and 3 U at 2.84 Å", "Co2": "2 B at 2.02 Å (90° apart), 6 Co (2 at 2.44 and 4 at 2.46 Å) and 4 U (2 at 2.85 and 2 at 3.16 Å) [1 more Co at 2.86 Å]", "B": "6 Co at 2.02 Å and 3 U at 2.84 Å [BCo₆U₃ tricapped trigonal prism]"}, "lowest_mixture_of_other_formulas": [{"formula": "U3Co7B2", "space_group": "P6_3/mmc", "share_of_atoms": 0.5, "formation_energy_eV_per_atom": -0.249, "structure_is_from": "the Materials Project"}, {"formula": "UCo3B2", "space_group": "P6/mmm", "share_of_atoms": 0.25, "formation_energy_eV_per_atom": -0.355, "structure_is_from": "the Materials Project"}, {"formula": "Co", "share_of_atoms": 0.25}], "energy_above_that_mixture_meV_per_atom": 12}, "structure": {"cell": {"a": 4.927, "c": 6.821}, "sites": [["U", "1a", 0, 0, 0], ["U", "1b", 0, 0, 0.5], ["Co", "2c", "1/3", "2/3", 0], ["Co", "6i", 0.5, 0, 0.2904], ["B", "2d", "1/3", "2/3", 0.5]], "relaxed_in": "r²SCAN", "before_relaxation": {"source": "a calculated one from the Materials Project", "space_group": "P6/mmm", "cell": {"a": 4.878, "c": 6.9}, "sites": [["U", "1a", 0, 0, 0], ["U", "1b", 0, 0, 0.5], ["Co", "2c", "1/3", "2/3", 0], ["Co", "6i", 0.5, 0, 0.2885], ["B", "2d", "1/3", "2/3", 0.5]]}}, "notes_on_the_results": {"notes": ["The formation energy is relative to α-U, ferromagnetic fcc Co (lower in r²SCAN than its usual form) and α-rhombohedral B.", "The relaxed crystal is itself among the listed phases, one from the Materials Project, and the Materials Project or the COD lists a sample in its space group."]}, "run_times": {"relaxation_and_ground_state": ["r²SCAN single point, 17 runs (12 atoms): from 18 s (384 k-points, light settings) to 3.7 min (384 k-points, spin-polarised, light settings) on 4 vCPUs (AMD EPYC), summing to 27 min.", "r²SCAN single point, 61 runs (12 atoms, spin-polarised): from 39 s (800 k-points) to 6.6 min (384 k-points, light settings) on 16 vCPUs, summing to 2.2 h.", "r²SCAN single point, 2 runs (12 atoms, 384 k-points, spin-polarised, light settings): 5.2 to 5.6 min each on 32 vCPUs (AMD EPYC).", "r²SCAN relaxation, 2 runs (12 atoms, spin-polarised): 87 s (800 k-points, 4 steps) and 2.0 min (384 k-points, 9 steps) on 16 vCPUs (AMD EPYC).", "r²SCAN single point, with its SCF unconverged (12 atoms, 384 k-points, spin-polarised, light settings): 8.8 min on 16 vCPUs (AMD EPYC).", "r²SCAN single point with band energies (12 atoms, 800 k-points, bands at 146 k-points, spin-polarised): 47 s on 16 vCPUs (AMD EPYC).", "r²SCAN single point with density of states (12 atoms, 180 k-points, 1,440-point k-mesh for the density of states, spin-polarised): 27 s on 16 vCPUs (AMD EPYC).", "r²SCAN+SOC single point with density of states (12 atoms, 180 k-points, 1,440-point k-mesh for the density of states): 3.4 min on 16 vCPUs (AMD EPYC).", "Together these used 48 vCPU-hours."]}}